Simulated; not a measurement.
{"series": "cyclo[CH(O)CHCHCHCH]* → cyclo[CCHCH(O)CHCH]* + H*, on the clean faces of conductors", "what_changes": "the face", "about": "These values are gathered from the members' own records, and the series may have further members that aren't given here. A pair of members is compared in the methods that have both. The methods disagree on it if two put it in opposite orders, each by more than any stated margin, and it's otherwise too close to tell if one is within that margin. Signs are counted likewise. A percentage is null where the mean size is within the margin. Agreement between methods doesn't show that they're right.", "quantities": [{"quantity": "the reaction's energy, in eV", "methods_and_checks": ["Plane-wave PAW DFT. rev-vdW-DF2 made the structures and vibrations, from starts that learned potentials proposed, and r²SCAN+rVV10, optB88-vdW and RPBE are single points on those structures. optB88-vdW is close kin to rev-vdW-DF2, so their agreement shows little, and RPBE has no dispersion, so it binds large fragments too weakly. A star marks what is adsorbed. Each fragment is alone in its cell on a clean face, where a film that grows is crowded and rough. Energies are electronic, with no zero-point energy unless they say so. Against 9 binding energies of H, O and small molecules on Ru, Rh and Ir, derived from measurements, the mean absolute error was 0.33 eV (29% of the mean size) in rev-vdW-DF2, 0.49 (43%) in r²SCAN+rVV10, 0.33 (29%) in optB88-vdW and 0.29 (25%) in RPBE. In rev-vdW-DF2, all of them were too strong. RPBE's error is mostly that of NH₃ and two alkanes, which it binds too weakly or not at all. In rev-vdW-DF2, 7 differences between them of over 0.2 eV (0.61 on average) were 25% off, and 100% had the right sign. So rev-vdW-DF2 missed our pass mark (0.2 eV and 25%, with differences under 50% off and 85% right in sign). Trends between faces are barely tested. No measured case had a halogen, a precursor or a large ligand, or was on Mo or a compound."], "members": [{"member": "Ir(100)", "rev-vdW-DF2": 0.3, "r²SCAN+rVV10": 0.24, "optB88-vdW": 0.4, "RPBE": 0.4}, {"member": "Ir(211)", "rev-vdW-DF2": 0.39, "r²SCAN+rVV10": 0.39, "optB88-vdW": 0.47, "RPBE": 0.5}, {"member": "Mo(321)", "rev-vdW-DF2": -0.15, "r²SCAN+rVV10": -0.18, "optB88-vdW": -0.08, "RPBE": 0.21}, {"member": "Rh(100)", "rev-vdW-DF2": 0.45, "r²SCAN+rVV10": 0.39, "optB88-vdW": 0.54, "RPBE": 0.59}, {"member": "Ru(10-11)", "rev-vdW-DF2": -0.06, "r²SCAN+rVV10": -0.14, "optB88-vdW": 0.06, "RPBE": -0.05}, {"member": "W(110)", "rev-vdW-DF2": -0.18, "r²SCAN+rVV10": -0.27, "optB88-vdW": -0.15, "RPBE": -0.17}], "agreement": {"margin": 0.05, "all methods but RPBE": {"on_each_member's_sign": {"agree": 5, "disagree": 1}, "on_each_pair's_order": {"agree": 12, "disagree": 0, "too_close_to_tell": 3}}, "all methods": {"on_each_member's_sign": {"agree": 4, "disagree": 2}, "on_each_pair's_order": {"agree": 12, "disagree": 1, "too_close_to_tell": 2}}, "r²SCAN+rVV10 against rev-vdW-DF2": {"on_each_member's_sign": {"agree": 6, "disagree": 0}, "on_each_pair's_order": {"agree": 12, "disagree": 0, "too_close_to_tell": 3}, "mean_difference": -0.0533, "mean_absolute_difference_as_percent_of_the_mean_size": 20.9, "mean_absolute_difference_in_changes_between_members_as_percent_of_their_mean_size": 11.7}, "optB88-vdW against rev-vdW-DF2": {"on_each_member's_sign": {"agree": 5, "disagree": 1}, "on_each_pair's_order": {"agree": 14, "disagree": 0, "too_close_to_tell": 1}, "mean_difference": 0.0817, "mean_absolute_difference_as_percent_of_the_mean_size": 32.0, "mean_absolute_difference_in_changes_between_members_as_percent_of_their_mean_size": 10.7}, "RPBE against rev-vdW-DF2": {"on_each_member's_sign": {"agree": 4, "disagree": 1, "too_close_to_tell": 1}, "on_each_pair's_order": {"agree": 13, "disagree": 1, "too_close_to_tell": 1}, "mean_difference": 0.122, "mean_absolute_difference_as_percent_of_the_mean_size": 47.7, "mean_absolute_difference_in_changes_between_members_as_percent_of_their_mean_size": 41.9}}}, {"quantity": "the barrier, as the rise from the reactants to the highest of them, the top and the products, in eV", "methods_and_checks": ["Plane-wave PAW DFT. rev-vdW-DF2 made the structures and vibrations, from starts that learned potentials proposed, and r²SCAN+rVV10, optB88-vdW and RPBE are single points on those structures. optB88-vdW is close kin to rev-vdW-DF2, so their agreement shows little, and RPBE has no dispersion, so it binds large fragments too weakly. A star marks what is adsorbed. Each fragment is alone in its cell on a clean face, where a film that grows is crowded and rough. Energies are electronic, with no zero-point energy unless they say so. Against 15 barriers of small molecules on Ru, Rh, Ir and NiAl, derived from measurements (three are those of functionals that match molecular beams, one of them RPBE), the mean absolute error was 0.41 eV (46% of the mean size) in rev-vdW-DF2, 0.50 (55%) in r²SCAN+rVV10, 0.35 (39%) in optB88-vdW and 0.16 (18%) in RPBE. On average rev-vdW-DF2 put the 7 from the gas 0.56 eV (77%) too low, the 5 splittings on the surface 0.29 eV (31%) too low and the 3 recombinations 0.28 eV (22%) too high. In rev-vdW-DF2, 29 differences between them of over 0.2 eV (0.87 on average) were 58% off, and 86% had the right sign. So rev-vdW-DF2 missed our pass mark (0.2 eV and 25%, with differences under 50% off and 85% right in sign). RPBE met it. Trends between faces are barely tested. No measured case had a halogen, a precursor or a large ligand, or was on Mo or a silicide."], "members": [{"member": "Ir(100)", "rev-vdW-DF2": 0.88, "r²SCAN+rVV10": 0.88, "optB88-vdW": 0.99, "RPBE": 0.97}, {"member": "Ir(211)", "rev-vdW-DF2": 0.97, "r²SCAN+rVV10": 1.02, "optB88-vdW": 1.06, "RPBE": 1.08}, {"member": "Mo(321)", "rev-vdW-DF2": 0.81, "r²SCAN+rVV10": 0.87, "optB88-vdW": 0.91, "RPBE": 1.02}, {"member": "Rh(100)", "rev-vdW-DF2": 0.9, "r²SCAN+rVV10": 0.9, "optB88-vdW": 1.0, "RPBE": 1.03}, {"member": "Ru(10-11)", "rev-vdW-DF2": 0.61, "r²SCAN+rVV10": 0.6, "optB88-vdW": 0.72, "RPBE": 0.62}, {"member": "W(110)", "rev-vdW-DF2": 0.78, "r²SCAN+rVV10": 0.81, "optB88-vdW": 0.86, "RPBE": 0.82}], "agreement": {"margin": 0.05, "all methods but RPBE": {"on_each_member's_sign": {"agree": 6, "disagree": 0}, "on_each_pair's_order": {"agree": 11, "disagree": 0, "too_close_to_tell": 4}}, "all methods": {"on_each_member's_sign": {"agree": 6, "disagree": 0}, "on_each_pair's_order": {"agree": 10, "disagree": 0, "too_close_to_tell": 5}}, "r²SCAN+rVV10 against rev-vdW-DF2": {"on_each_member's_sign": {"agree": 6, "disagree": 0}, "on_each_pair's_order": {"agree": 11, "disagree": 0, "too_close_to_tell": 4}, "mean_difference": 0.0217, "mean_absolute_difference_as_percent_of_the_mean_size": 3.0, "mean_absolute_difference_in_changes_between_members_as_percent_of_their_mean_size": 23.8}, "optB88-vdW against rev-vdW-DF2": {"on_each_member's_sign": {"agree": 6, "disagree": 0}, "on_each_pair's_order": {"agree": 13, "disagree": 0, "too_close_to_tell": 2}, "mean_difference": 0.0983, "mean_absolute_difference_as_percent_of_the_mean_size": 11.9, "mean_absolute_difference_in_changes_between_members_as_percent_of_their_mean_size": 9.4}, "RPBE against rev-vdW-DF2": {"on_each_member's_sign": {"agree": 6, "disagree": 0}, "on_each_pair's_order": {"agree": 10, "disagree": 0, "too_close_to_tell": 5}, "mean_difference": 0.0983, "mean_absolute_difference_as_percent_of_the_mean_size": 11.9, "mean_absolute_difference_in_changes_between_members_as_percent_of_their_mean_size": 57.8}}}]}